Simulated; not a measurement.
{"material": "amorphous SiO₂/largely crystalline HfO₂ with an oxide layer of 50% Rb and 50% Sr, at 10.9×10¹⁴ cations/cm²", "family": "thinner and thicker dipole layers between amorphous silica and largely crystalline hafnia", "design": {"dopant": "Rb", "codopant": "Sr", "share": 50, "cations": 12}, "added_cations_1e14_per_cm2": {"Rb": 5.44, "Sr": 5.44}, "method": "Learned potentials made this structure. NEP89 quenched the two films, and PET-MAD relaxed them, and then, with every mass set to 25 u, melted the middle of the stack at 5000 K, held it at 3200 K for 4.5 ps, cooled it to 1400 K in 9 ps and then to 100 K, and relaxed it. r²SCAN at 500 eV (PAW, Γ point, dipole correction) then relaxed it for up to 12 steps, towards 0.12 eV/Å. Atoms tagged 0 stayed where the potentials put them, and those tagged 2 moved as one body. The undoped stacks' and crystalline oxides' values were calculated beforehand in the DFT code, with the same PAW files. A threshold shift is the vacuum step of a blank, which is the same stack with a layer of HfO₂, less this stack's. The blank's layer has as many cations as this one. What HSE06 adds to the blank is taken from a blank with eight. No cell was tested for whether bonds still join the silica to the hafnia.", "check_against_measurements": "At this dose the method failed its check. With La, Al and Y, mean shifts from the blank were 0.37 V off, where predicting no shift gives 0.29, though the three came out in the measured order. From the stack with no layer, which wasn't the check's zero, they were 0.20 V off. The measured values were interpolated or scaled from other doses, and the other elements and quantities are unchecked at this one. No measured shift was compared for Rb. Measured with Sr alone, in other stacks: the most negative of five caps of unknown dose (Kirsch et al., Applied Physics Letters, 2008), whose shifts were 0.25 to 0.6 V in size (Sivasubramani et al., VLSI Symposium 2007).", "limits": "There is no silicon channel, gate metal or fixed charge, and the layer was put at the interface by hand. The potentials have no explicit long-range electrostatics. PET-MAD's energies favour large dipoles more than r²SCAN's do, so it probably exaggerates differences between layers. The slab's free faces can set its gap. The melt's height is fixed by an assumed volume for each oxide, which the added thickness mostly repeats.", "note": "This is one small glass. Its step scatters from glass to glass by 0.6 to 1.2 V, depending on the layer, so only the mean of many is a prediction. A state's shares are as the DFT code divides it among the atoms, and another division would give other shares.", "zero_of_the_shifts": "The blank only adds HfO₂ to HfO₂, which should shift nothing, yet its vacuum step lies 0.41 ± 0.05 V from that of the stack with no layer, for an unknown cause. So the zero of these shifts is unsure by about that much, and those from the blank were mostly more negative than the measured ones.", "threshold_shift_of_all_cells_V": {"mean": -2.36, "standard_error": 0.113, "cells": 120, "mean_from_the_stack_with_no_layer": -1.944}, "r2SCAN": {"vacuum_step_hafnia_less_silica_eV": 0.406, "slab_gap_eV": 3.203, "highest_filled_state_shares": {"O": 0.93, "Si": 0.0, "Hf": 0.04, "Rb": 0.02, "Sr": 0.01}, "lowest_empty_state_shares": {"O": 0.67, "Si": 0.24, "Hf": 0.0, "Rb": 0.05, "Sr": 0.04}, "threshold_shift_V": -2.398, "largest_force_left_eV_per_angstrom": 0.112, "dopants": {"Rb": {"effective_coordination_number": 6.41, "oxygen_bond_angstrom": 2.905, "share_of_its_oxygens_on_Si": 0.6, "share_of_its_oxygens_on_Hf": 0.49}, "Sr": {"effective_coordination_number": 4.75, "oxygen_bond_angstrom": 2.503, "share_of_its_oxygens_on_Si": 0.71, "share_of_its_oxygens_on_Hf": 0.38}}, "Si_O_Si_bridges": 41, "oxygens_on_one_Si": 14, "O_O_bonds": 0}, "structure_from_the_learned_potentials": {"cell_angstrom": [10.5, 10.5, 31.0], "elements": "O O Si O Si Si Si O O O O Si O O O O O O O Si O Si O Si O Si Si O O Si O Si O O O O O Si O O Si O Si Si O O Si O O O O Si Si O O O Si O Si O O O O O O O O Si O Si Si O Hf O O Hf O Hf O O Hf O Hf O O O O O Hf Hf O O Hf O O O O Hf O O Hf O O O O O O O Hf Hf O O O O Hf O Hf O Hf Hf O O Hf Hf Hf O O Hf O O Hf O Hf O O O O Hf O Hf O O O O O O Rb Sr Rb O O O O Sr Rb Sr O Sr O Rb O Sr Rb Sr Rb", "tags": "011100011011011010010101011011011011110001000101111110110001100010011101221111111222212112211211212112111122122121222221122211212222211122112121111111111111111111111", "positions_angstrom": [[1.367, 3.552, 9.086], [1.823, 2.263, 14.233], [6.832, 4.945, 9.687], [4.008, 3.304, 13.007], [2.68, 0.043, 7.291], [1.785, 3.06, 7.59], [7.221, 2.867, 5.975], [3.418, 10.004, 15.853], [9.245, 9.936, 11.158], [1.906, 1.447, 7.523], [6.786, 9.192, 11.615], [2.756, 8.758, 12.095], [5.672, 4.278, 8.678], [0.558, 0.426, 17.826], [2.743, 7.175, 12.495], [3.459, 10.0, 8.637], [4.702, 8.035, 14.57], [0.466, 3.497, 6.665], [2.461, 7.602, 8.617], [3.988, 6.758, 15.308], [6.526, 1.433, 5.574], [1.85, 6.346, 13.567], [8.234, 2.994, 7.327], [7.625, 10.07, 10.625], [9.153, 5.465, 6.597], [4.971, 3.957, 14.2], [7.774, 5.017, 14.171], [6.089, 9.77, 6.808], [7.439, 1.188, 10.627], [4.359, 9.698, 14.609], [8.081, 5.749, 8.915], [10.429, 8.892, 10.843], [9.881, 2.478, 10.444], [5.876, 3.805, 6.188], [7.238, 6.368, 14.857], [0.283, 6.653, 13.313], [6.032, 5.897, 10.631], [0.645, 3.476, 10.546], [10.291, 7.312, 7.91], [7.688, 7.738, 7.385], [4.943, 3.433, 7.498], [8.782, 9.256, 17.58], [8.811, 6.591, 7.718], [9.366, 3.856, 6.445], [3.839, 0.305, 6.143], [3.71, 8.652, 10.778], [5.399, 0.698, 6.54], [1.731, 2.849, 11.636], [0.156, 4.918, 11.154], [6.455, 4.163, 13.526], [1.921, 4.765, 13.426], [8.358, 2.452, 11.123], [9.907, 6.06, 12.039], [5.242, 8.067, 8.598], [7.548, 3.722, 10.535], [9.853, 7.391, 11.071], [3.756, 8.474, 9.169], [8.5, 3.417, 5.055], [6.584, 8.789, 7.975], [3.418, 9.752, 13.156], [5.043, 3.011, 15.464], [1.533, 9.385, 6.994], [3.312, 3.668, 7.288], [7.314, 9.8, 9.024], [5.752, 10.441, 14.446], [0.505, 9.265, 9.387], [5.182, 1.82, 7.73], [10.146, 9.915, 16.857], [8.626, 2.19, 12.684], [2.376, 3.245, 13.123], [1.046, 8.33, 8.173], [1.188, 9.247, 11.874], [8.384, 9.656, 24.41], [4.886, 0.591, 25.938], [1.674, 3.801, 18.087], [1.45, 0.263, 19.877], [1.338, 9.404, 22.305], [4.876, 5.574, 20.679], [2.748, 1.061, 21.317], [4.852, 9.604, 22.306], [10.044, 3.056, 21.727], [10.132, 5.524, 24.129], [1.38, 4.404, 24.414], [3.134, 0.268, 24.126], [3.132, 5.515, 24.12], [10.115, 4.454, 20.188], [10.134, 0.273, 24.118], [4.437, 5.489, 14.4], [1.607, 4.948, 19.638], [6.634, 6.991, 25.511], [1.382, 0.59, 25.939], [9.184, 7.144, 20.431], [4.459, 10.485, 20.469], [1.38, 3.032, 25.889], [3.474, 3.974, 20.192], [8.386, 4.321, 22.255], [4.879, 3.033, 25.892], [8.097, 5.371, 20.048], [3.132, 2.989, 23.932], [8.309, 9.112, 22.229], [6.905, 2.8, 21.82], [8.381, 5.843, 25.945], [2.906, 9.112, 20.232], [1.029, 6.551, 18.549], [0.487, 8.509, 16.833], [1.49, 3.776, 22.134], [10.133, 8.246, 23.932], [6.633, 8.244, 23.928], [6.439, 8.26, 21.791], [10.134, 6.994, 25.517], [4.883, 5.842, 25.934], [6.097, 5.573, 19.083], [10.134, 2.997, 23.931], [5.015, 4.136, 22.259], [3.134, 6.988, 25.507], [3.133, 8.241, 23.923], [10.135, 1.74, 25.512], [6.635, 0.272, 24.121], [6.634, 1.738, 25.516], [3.328, 2.856, 21.817], [0.132, 9.165, 19.923], [8.384, 0.59, 25.938], [1.383, 9.655, 24.41], [3.134, 1.738, 25.517], [10.202, 8.251, 21.804], [4.67, 7.065, 22.044], [8.383, 8.285, 25.884], [2.8, 7.836, 21.776], [4.882, 8.283, 25.882], [8.385, 3.032, 25.886], [4.883, 4.4, 24.413], [6.634, 5.519, 24.122], [8.384, 4.407, 24.416], [1.11, 6.807, 21.805], [5.983, 9.201, 20.014], [6.86, 6.366, 21.298], [1.386, 8.284, 25.883], [4.885, 9.654, 24.41], [5.297, 1.741, 21.074], [9.917, 7.664, 18.582], [1.385, 5.842, 25.94], [8.48, 1.712, 22.024], [6.628, 2.993, 23.935], [7.422, 3.418, 19.98], [8.655, 6.125, 18.16], [3.156, 6.454, 20.106], [5.215, 3.095, 18.229], [2.522, 1.669, 16.676], [9.564, 2.834, 17.955], [8.53, 5.591, 12.73], [0.209, 1.69, 20.414], [8.559, 3.976, 15.078], [9.769, 0.2, 15.471], [0.12, 0.914, 13.287], [4.7, 1.756, 10.664], [5.849, 7.148, 12.439], [2.348, 6.827, 15.029], [7.223, 1.858, 14.641], [3.273, 0.607, 18.798], [0.236, 5.325, 16.156], [4.294, 6.751, 16.843], [6.656, 7.071, 17.271], [8.237, 0.266, 19.798], [2.745, 8.324, 17.849], [8.26, 8.765, 14.141]]}, "structure_after_r2SCAN": {"cell_angstrom": [10.5, 10.5, 31.0], "elements": "O O Si O Si Si Si O O O O Si O O O O O O O Si O Si O Si O Si Si O O Si O Si O O O O O Si O O Si O Si Si O O Si O O O O Si Si O O O Si O Si O O O O O O O O Si O Si Si O Hf O O Hf O Hf O O Hf O Hf O O O O O Hf Hf O O Hf O O O O Hf O O Hf O O O O O O O Hf Hf O O O O Hf O Hf O Hf Hf O O Hf Hf Hf O O Hf O O Hf O Hf O O O O Hf O Hf O O O O O O Rb Sr Rb O O O O Sr Rb Sr O Sr O Rb O Sr Rb Sr Rb", "tags": "011100011011011010010101011011011011110001000101111110110001100010011101221111111222212112211211212112111122122121222221122211212222211122112121111111111111111111111", "positions_angstrom": [[1.367, 3.552, 9.086], [1.827, 2.4, 14.154], [6.787, 5.011, 9.683], [3.967, 3.555, 12.921], [2.68, 0.043, 7.291], [1.785, 3.06, 7.59], [7.221, 2.867, 5.975], [3.352, 10.291, 15.742], [9.209, 10.03, 11.123], [1.906, 1.447, 7.523], [6.707, 9.363, 11.601], [2.703, 8.871, 12.052], [5.672, 4.278, 8.678], [0.409, 0.924, 17.649], [2.689, 7.29, 12.431], [3.459, 10.0, 8.637], [4.626, 8.306, 14.447], [0.466, 3.497, 6.665], [2.461, 7.602, 8.617], [3.908, 7.043, 15.223], [6.526, 1.433, 5.574], [1.782, 6.503, 13.521], [8.234, 2.994, 7.327], [7.602, 10.168, 10.596], [9.153, 5.465, 6.597], [4.917, 4.215, 14.124], [7.71, 5.259, 14.083], [6.089, 9.77, 6.808], [7.44, 1.284, 10.518], [4.269, 9.974, 14.491], [8.081, 5.749, 8.915], [10.377, 8.97, 10.826], [9.836, 2.598, 10.45], [5.876, 3.805, 6.188], [7.188, 6.663, 14.662], [0.223, 6.8, 13.219], [5.985, 6.038, 10.538], [0.61, 3.581, 10.523], [10.291, 7.312, 7.91], [7.688, 7.738, 7.385], [4.943, 3.433, 7.498], [8.64, 9.722, 17.415], [8.811, 6.591, 7.718], [9.366, 3.856, 6.445], [3.839, 0.305, 6.143], [3.693, 8.734, 10.762], [5.399, 0.698, 6.54], [1.69, 2.991, 11.616], [0.148, 5.052, 11.068], [6.387, 4.427, 13.441], [1.841, 4.918, 13.43], [8.3, 2.547, 11.1], [9.862, 6.173, 11.959], [5.242, 8.067, 8.598], [7.481, 3.82, 10.565], [9.768, 7.484, 10.982], [3.756, 8.474, 9.169], [8.5, 3.417, 5.055], [6.584, 8.789, 7.975], [3.311, 9.963, 13.042], [4.976, 3.272, 15.383], [1.533, 9.385, 6.994], [3.312, 3.668, 7.288], [7.314, 9.8, 9.024], [5.635, 10.754, 14.258], [0.505, 9.265, 9.387], [5.182, 1.82, 7.73], [10.015, 10.386, 16.716], [8.525, 2.271, 12.657], [2.35, 3.426, 13.08], [1.046, 8.33, 8.173], [1.127, 9.333, 11.845], [8.231, 10.279, 24.2], [4.733, 1.215, 25.728], [1.524, 4.301, 17.955], [1.313, 0.777, 19.759], [1.176, 10.022, 22.058], [4.732, 6.164, 20.508], [2.626, 1.63, 21.13], [4.707, 10.193, 22.098], [9.893, 3.6, 21.534], [9.978, 6.147, 23.919], [1.227, 5.028, 24.204], [2.981, 0.891, 23.916], [2.979, 6.139, 23.91], [9.962, 4.969, 19.987], [9.981, 0.896, 23.908], [4.369, 5.75, 14.336], [1.471, 5.449, 19.506], [6.481, 7.615, 25.301], [1.229, 1.213, 25.729], [9.07, 7.646, 20.271], [4.33, 11.059, 20.274], [1.226, 3.655, 25.679], [3.363, 4.546, 20.002], [8.232, 4.903, 22.027], [4.726, 3.657, 25.682], [7.952, 5.903, 19.891], [2.979, 3.613, 23.722], [8.158, 9.694, 22.0], [6.756, 3.367, 21.635], [8.228, 6.467, 25.735], [2.79, 9.66, 20.047], [0.885, 7.036, 18.393], [0.368, 8.993, 16.651], [1.357, 4.346, 21.845], [9.98, 8.87, 23.722], [6.48, 8.868, 23.718], [6.292, 8.843, 21.601], [9.981, 7.617, 25.307], [4.73, 6.466, 25.724], [5.961, 6.129, 18.919], [9.981, 3.62, 23.721], [4.878, 4.726, 22.059], [2.981, 7.612, 25.297], [2.98, 8.864, 23.714], [9.982, 2.363, 25.302], [6.482, 0.896, 23.911], [6.481, 2.361, 25.306], [3.209, 3.423, 21.623], [-0.016, 9.683, 19.729], [8.231, 1.214, 25.728], [1.23, 10.278, 24.2], [2.98, 2.362, 25.307], [10.05, 8.813, 21.614], [4.528, 7.644, 21.877], [8.23, 8.909, 25.674], [2.659, 8.411, 21.61], [4.729, 8.907, 25.672], [8.232, 3.655, 25.676], [4.73, 5.024, 24.204], [6.481, 6.143, 23.912], [8.23, 5.03, 24.206], [0.975, 7.385, 21.662], [5.84, 9.762, 19.794], [6.71, 6.965, 21.097], [1.232, 8.907, 25.673], [4.732, 10.278, 24.2], [5.15, 2.322, 20.879], [9.786, 8.157, 18.438], [1.232, 6.466, 25.73], [8.316, 2.28, 21.864], [6.475, 3.617, 23.725], [7.289, 3.946, 19.779], [8.524, 6.636, 17.986], [3.004, 7.023, 19.932], [5.087, 3.691, 18.085], [2.456, 2.08, 16.576], [9.429, 3.319, 17.816], [8.491, 5.688, 12.617], [0.047, 2.197, 20.256], [8.476, 4.243, 15.025], [9.576, 0.633, 15.326], [0.095, 1.098, 13.225], [4.673, 1.425, 11.011], [5.837, 7.247, 12.412], [2.266, 7.078, 14.947], [7.219, 2.097, 14.698], [3.136, 1.154, 18.643], [0.043, 5.791, 16.096], [4.207, 7.09, 16.751], [6.537, 7.605, 17.164], [8.112, 0.821, 19.623], [2.632, 8.696, 17.763], [8.058, 9.138, 14.144]]}, "run_times": ["melt and quench of 2 cells with the learned potential PET-MAD, 64 runs (165 atoms): 2,137 to 5,387 s each on 4 vCPUs (AMD EPYC, Intel Xeon).", "r²SCAN relaxation, 121 runs (165 atoms): 129 to 1,321 s each on 16 vCPUs (AMD EPYC, Intel Xeon).", "HSE06 single point, 4 runs (165 atoms): 450 to 978 s each on 16 vCPUs (AMD EPYC, Intel Xeon)."]}